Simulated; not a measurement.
{"formula": "Sr6Ga2N", "space_group": "P2_1/c", "property": "magnetic moments under pressure", "method": {"name": "r²SCAN, from cells of slightly less and more volume with the shape and atoms relaxed, at 0 K", "program": "dft", "known_error": "In our tests of r²SCAN on three strongly magnetic metals, the net moment's fall with pressure was within 12% of the measured one in two of them, but three times too small in YFe₂, and in 29 crystals whose d ln m/d ln V was 1 or more, another meta-GGA found no magnetic order in half, and typically differed by a factor of two in the rest."}, "caution": "The crystal's structure or ground state is in some doubt; see the notes after the results.", "structure": {"cell": {"a": 7.263, "b": 7.701, "c": 13.111, "beta": 123.34}, "sites": [["Sr", "4e", 0.1439, 0.0205, 0.231], ["Sr", "4e", 0.219, 0.7135, 0.0413], ["Sr", "4e", 0.3325, 0.1816, 0.0423], ["Ga", "4e", 0.2719, 0.0662, 0.7478], ["N", "2a", 0, 0, 0]], "relaxed_in": "r²SCAN", "starting_structure": "a calculated one from the Alexandria database"}, "values": {"log_moment_slope_with_log_volume": 0.18, "hydrostatic_bulk_modulus_GPa": 19.6}, "ground_state": {"method": "r²SCAN", "program": "dft", "energy_above_hull_meV_per_atom": 14, "magnetic_order": "antiferromagnetic", "kind_of_order_is_decided_in_this_method": false}, "notes_on_the_results": {"notes": ["With 2% less and more volume (steps of 0.02 in ln V), and the shape and atoms relaxed, in the same magnetic order, the pressure changes by +0.41 and −0.38 GPa, which is a bulk modulus of 19.6 GPa. Each 1% of volume changes a by 0.17%, b by 0.66% and c by 0.12%, and the angles too.", "The integral of the spin density's size, which is 0.28 μB per atom, changes by −0.57% when squeezed and by +0.16% when stretched, so d ln m/d ln V is 0.18.", "The remaining notes are on the crystal's structure and ground state.", "The magnetic order is undecided, since the lowest states are too close to rank with confidence. DFT often gives a metal weak moments that the real one lacks, so this one's may not be real."]}, "run_times": {"this_property": ["r²SCAN relaxation in a fixed cell, 9 runs (36 atoms, 80 k-points, spin-polarised): from 4.4 min to 9.8 min (both of those: 4 steps) on 16 vCPUs, summing to 61 min."]}}